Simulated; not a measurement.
{"material": "amorphous SiO₂/largely crystalline HfO₂ with an oxide layer of 50% Be and 50% Ho, at 10.9×10¹⁴ cations/cm²", "family": "thinner and thicker dipole layers between amorphous silica and largely crystalline hafnia", "design": {"dopant": "Ho", "codopant": "Be", "share": 50, "cations": 12}, "added_cations_1e14_per_cm2": {"Be": 5.44, "Ho": 5.44}, "method": "Learned potentials made this structure. NEP89 quenched the two films, and PET-MAD relaxed them, and then, with every mass set to 25 u, melted the middle of the stack at 5000 K, held it at 3200 K for 4.5 ps, cooled it to 1400 K in 9 ps and then to 100 K, and relaxed it. r²SCAN in our DFT code at 500 eV (PAW, Γ point, dipole correction) then relaxed it for up to 12 steps, towards 0.12 eV/Å. Atoms tagged 0 stayed where the potentials put them, and those tagged 2 moved as one body. The undoped stacks' and crystalline oxides' values were calculated beforehand in our DFT code, with the same PAW files. A threshold shift is the vacuum step of a blank, which is the same stack with a layer of HfO₂, less this stack's. The learned potential is poor for open 4f shells, so it melted Y in place of Ho, and only the DFT relaxation tells the two apart. There Ho is trivalent, with its 4f electrons held in the core, so their levels are left out of the gap. The blank's layer has as many cations as this one. What HSE06 adds to the blank is taken from a blank with eight. No cell was tested for whether bonds still join the silica to the hafnia.", "check_against_measurements": "At this dose the method failed its check. With La, Al and Y, mean shifts from the blank were 0.37 V off, where predicting no shift gives 0.29, though the three came out in the measured order. From the stack with no layer, which wasn't the check's zero, they were 0.20 V off. The measured values were interpolated or scaled from other doses, and the other elements and quantities are unchecked at this one. No measured shift was compared for Be. No measured shift was compared for Ho.", "limits": "There is no silicon channel, gate metal or fixed charge, and the layer was put at the interface by hand. The potentials have no explicit long-range electrostatics. PET-MAD's energies favour large dipoles more than r²SCAN's do, so it probably exaggerates differences between layers. The slab's free faces can set its gap. The melt's height is fixed by an assumed volume for each oxide, which the added thickness mostly repeats.", "note": "This is one small glass. Its step scatters from glass to glass by 0.6 to 1.2 V, depending on the layer, so only the mean of many is a prediction. A state's shares are as our DFT code divides it among the atoms, and another division would give other shares.", "caution": "Some of these results are doubtful; see the notes after them.", "zero_of_the_shifts": "The blank only adds HfO₂ to HfO₂, which should shift nothing, yet its vacuum step lies 0.41 ± 0.05 V from that of the stack with no layer, for an unknown cause. So the zero of these shifts is unsure by about that much, and those from the blank were mostly more negative than the measured ones. This layer's mean shift is negative from the blank and positive from the stack with no layer, so the calculation doesn't show which way it moves a threshold.", "threshold_shift_of_all_cells_V": {"mean": -0.375, "standard_error": 0.075, "cells": 128, "mean_from_the_stack_with_no_layer": 0.035}, "r2SCAN": {"vacuum_step_hafnia_less_silica_eV": -2.386, "slab_gap_eV": 3.576, "highest_filled_state_shares": {"O": 0.94, "Si": 0.04, "Hf": 0.0, "Be": 0.02, "Ho": 0.0}, "lowest_empty_state_shares": {"O": 0.41, "Si": 0.0, "Hf": 0.59, "Be": 0.0, "Ho": 0.0}, "threshold_shift_V": 0.582, "largest_force_left_eV_per_angstrom": 0.189, "dopants": {"Be": {"effective_coordination_number": 3.43, "oxygen_bond_angstrom": 1.584, "share_of_its_oxygens_on_Si": 0.41, "share_of_its_oxygens_on_Hf": 0.55}, "Ho": {"effective_coordination_number": 5.2, "oxygen_bond_angstrom": 2.238, "share_of_its_oxygens_on_Si": 0.58, "share_of_its_oxygens_on_Hf": 0.46}}, "Si_O_Si_bridges": 39, "oxygens_on_one_Si": 18, "O_O_bonds": 0}, "structure_from_the_learned_potentials": {"cell_angstrom": [10.5, 10.5, 29.0], "elements": "O O Si O O O O Si O O O Si O O O Si O Si Si O O O O O O O Si O Si Si O O O Si O O Si O Si O Si O O O O Si O O Si O Si O O O O Si O O Si O O Si Si O O Si Si O Si Si O O O O Hf O O O O O O O O O Hf Hf O Hf Hf O O Hf O Hf O O O Hf O Hf Hf O O O O O O Hf Hf O O O Hf Hf O O Hf O Hf O O Hf O O O Hf O O O O Hf Hf O Hf O O O Hf O O O O Hf Hf O Be Be O O O Ho O Ho O Be Ho O O O O Be Ho Ho O Be O Ho O Be O O", "tags": "100010011000011001001011001001101010111110011001111100111000010011110011221211122212221211122112112121212221221112121211222212211112221121112121111111111111111111111111111", "positions_angstrom": [[6.253, 9.026, 9.789], [10.329, 9.98, 5.327], [3.38, 1.358, 6.03], [6.757, 5.049, 8.224], [0.827, 9.606, 9.816], [6.169, 8.656, 5.526], [4.841, 9.188, 7.709], [2.288, 9.742, 13.805], [6.546, 1.269, 14.445], [3.032, 5.545, 5.101], [8.821, 7.913, 5.402], [7.364, 7.682, 6.07], [7.902, 3.769, 6.255], [8.248, 7.675, 10.458], [3.202, 1.991, 10.271], [0.332, 0.782, 6.145], [10.494, 8.426, 7.435], [4.219, 2.055, 9.001], [10.331, 9.633, 8.524], [9.469, 2.91, 8.251], [9.093, 5.388, 9.376], [4.723, 3.605, 8.851], [5.131, 5.809, 10.288], [5.268, 0.841, 9.295], [10.488, 4.592, 6.546], [1.016, 7.548, 5.136], [9.854, 3.992, 9.434], [3.54, 8.05, 5.764], [9.413, 3.357, 6.69], [4.638, 5.534, 11.829], [1.084, 5.986, 13.587], [0.295, 0.471, 7.748], [9.408, 3.323, 10.941], [10.304, 8.426, 5.805], [3.384, 6.202, 12.55], [1.853, 0.997, 5.709], [2.057, 9.208, 10.828], [8.561, 10.357, 13.213], [3.61, 2.429, 11.765], [2.353, 8.176, 13.909], [0.267, 6.623, 14.805], [9.912, 2.078, 5.823], [6.963, 6.157, 5.766], [6.827, 3.816, 10.485], [0.906, 4.428, 9.03], [3.625, 4.202, 5.868], [1.872, 6.428, 7.267], [1.711, 7.766, 11.373], [7.666, 8.51, 9.158], [3.527, 9.405, 10.061], [5.852, 4.591, 9.46], [9.856, 7.933, 14.439], [3.558, 1.579, 7.637], [3.666, 2.724, 5.178], [4.977, 1.717, 12.316], [4.9, 9.743, 9.234], [2.078, 10.229, 12.202], [4.324, 0.111, 5.563], [2.386, 6.914, 5.783], [5.187, 4.408, 6.235], [7.48, 7.823, 7.669], [8.045, 0.634, 14.546], [4.714, 9.126, 6.107], [2.556, 3.998, 7.091], [8.149, 10.096, 15.79], [7.985, 3.99, 11.616], [5.926, 2.429, 13.464], [2.299, 2.459, 12.719], [6.7, 4.818, 6.612], [1.29, 4.928, 7.503], [8.404, 5.536, 11.923], [8.773, 9.696, 8.976], [6.43, 5.681, 23.834], [1.18, 8.435, 22.074], [4.425, 1.298, 19.863], [1.172, 5.707, 21.882], [0.866, 3.325, 17.501], [10.414, 1.737, 19.643], [4.487, 5.631, 17.703], [4.684, 8.437, 22.062], [4.683, 0.462, 21.877], [6.431, 0.431, 23.83], [7.203, 7.336, 14.374], [2.928, 5.682, 23.828], [9.933, 9.555, 22.371], [8.179, 1.718, 23.467], [2.966, 4.358, 20.264], [8.179, 6.966, 23.464], [1.177, 0.003, 19.588], [9.364, 6.949, 19.795], [1.434, 5.66, 18.597], [4.68, 1.719, 23.461], [4.679, 3.185, 22.072], [4.696, 8.752, 18.861], [5.018, 3.142, 18.705], [9.93, 8.119, 23.899], [8.736, 8.066, 17.323], [7.896, 8.376, 19.304], [6.428, 8.122, 23.886], [4.682, 5.308, 19.663], [4.68, 6.972, 23.456], [6.455, 4.344, 20.292], [6.428, 2.872, 23.895], [6.304, 9.313, 20.234], [1.176, 3.182, 22.071], [9.927, 5.678, 23.834], [8.186, 8.432, 22.074], [2.713, 6.619, 17.336], [9.925, 4.301, 22.364], [9.927, 2.87, 23.892], [6.43, 5.342, 15.626], [10.092, 4.447, 20.252], [8.236, 5.142, 19.538], [2.927, 4.303, 22.364], [1.146, 8.464, 19.011], [2.934, 8.121, 23.885], [3.133, 0.279, 16.625], [9.934, 0.429, 23.843], [1.203, 3.412, 19.436], [3.456, 8.544, 17.2], [2.928, 2.871, 23.891], [2.933, 9.554, 22.36], [8.186, 0.456, 21.886], [4.681, 5.706, 21.878], [3.656, 7.104, 19.487], [1.178, 1.718, 23.463], [2.935, 0.43, 23.828], [2.47, 1.805, 19.639], [0.943, 10.397, 14.588], [6.774, 6.661, 19.402], [8.442, 1.155, 19.826], [6.43, 4.303, 22.365], [8.177, 3.178, 22.071], [1.177, 6.968, 23.463], [8.041, 2.982, 18.859], [9.762, 9.782, 20.276], [8.178, 5.706, 21.882], [0.81, 6.854, 20.001], [2.792, 4.849, 16.01], [3.172, 9.881, 20.181], [1.176, 0.46, 21.882], [1.311, 0.093, 17.491], [6.437, 9.554, 22.36], [7.972, 6.561, 16.148], [0.949, 3.203, 14.94], [6.494, 2.969, 19.374], [7.489, 9.629, 17.117], [4.021, 4.005, 11.767], [6.418, 1.612, 20.168], [7.338, 3.13, 12.859], [10.379, 9.229, 16.325], [9.571, 5.559, 15.288], [8.387, 8.17, 12.815], [4.922, 3.357, 14.329], [1.924, 3.308, 16.292], [4.815, 3.843, 16.503], [9.094, 1.864, 14.894], [6.364, 8.666, 17.681], [3.13, 2.257, 16.482], [8.459, 5.162, 17.557], [6.32, 6.04, 14.208], [2.648, 4.419, 13.817], [0.365, 1.658, 13.483], [3.463, 10.43, 14.699], [8.638, 6.195, 10.526], [4.538, 0.279, 18.142], [9.589, 3.55, 16.32], [5.843, 5.671, 12.846], [2.146, 7.158, 12.732], [8.121, 10.383, 18.369], [1.04, 7.168, 16.155]]}, "structure_after_r2SCAN": {"cell_angstrom": [10.5, 10.5, 29.0], "elements": "O O Si O O O O Si O O O Si O O O Si O Si Si O O O O O O O Si O Si Si O O O Si O O Si O Si O Si O O O O Si O O Si O Si O O O O Si O O Si O O Si Si O O Si Si O Si Si O O O O Hf O O O O O O O O O Hf Hf O Hf Hf O O Hf O Hf O O O Hf O Hf Hf O O O O O O Hf Hf O O O Hf Hf O O Hf O Hf O O Hf O O O Hf O O O O Hf Hf O Hf O O O Hf O O O O Hf Hf O Be Be O O O Ho O Ho O Be Ho O O O O Be Ho Ho O Be O Ho O Be O O", "tags": "100010011000011001001011001001101010111110011001111100111000010011110011221211122212221211122112112121212221221112121211222212211112221121112121111111111111111111111111111", "positions_angstrom": [[6.283, 9.03, 9.792], [10.329, 9.98, 5.327], [3.38, 1.358, 6.03], [6.757, 5.049, 8.224], [0.854, 9.575, 9.776], [6.169, 8.656, 5.526], [4.841, 9.188, 7.709], [2.502, 9.576, 13.603], [6.749, 0.979, 14.167], [3.032, 5.545, 5.101], [8.821, 7.913, 5.402], [7.364, 7.682, 6.07], [7.902, 3.769, 6.255], [8.25, 7.627, 10.418], [3.27, 1.925, 10.225], [0.332, 0.782, 6.145], [10.494, 8.426, 7.435], [4.274, 2.042, 8.961], [10.331, 9.633, 8.524], [9.469, 2.91, 8.251], [9.13, 5.373, 9.312], [4.723, 3.605, 8.851], [5.204, 5.771, 10.288], [5.366, 0.857, 9.21], [10.488, 4.592, 6.546], [1.016, 7.548, 5.136], [9.901, 3.987, 9.406], [3.54, 8.05, 5.764], [9.413, 3.357, 6.69], [4.745, 5.442, 11.817], [1.072, 5.847, 13.251], [0.295, 0.471, 7.748], [9.505, 3.312, 10.9], [10.304, 8.426, 5.805], [3.46, 6.089, 12.475], [1.853, 0.997, 5.709], [2.121, 9.127, 10.694], [8.778, 10.15, 12.924], [3.788, 2.296, 11.698], [2.437, 8.023, 13.731], [0.16, 6.427, 14.443], [9.912, 2.078, 5.823], [6.963, 6.157, 5.766], [6.894, 3.768, 10.445], [0.948, 4.418, 9.029], [3.625, 4.202, 5.868], [1.872, 6.428, 7.267], [1.877, 7.647, 11.16], [7.682, 8.505, 9.151], [3.587, 9.449, 10.01], [5.889, 4.552, 9.453], [10.012, 7.86, 14.017], [3.558, 1.579, 7.637], [3.666, 2.724, 5.178], [5.189, 1.567, 12.091], [4.963, 9.768, 9.204], [2.082, 10.116, 12.084], [4.324, 0.111, 5.563], [2.386, 6.914, 5.783], [5.187, 4.408, 6.235], [7.48, 7.823, 7.669], [8.267, 0.413, 14.256], [4.714, 9.126, 6.107], [2.556, 3.998, 7.091], [8.418, 9.878, 15.497], [8.077, 3.945, 11.555], [6.127, 2.205, 13.287], [2.494, 2.238, 12.658], [6.7, 4.818, 6.612], [1.29, 4.928, 7.503], [8.458, 5.506, 11.859], [8.781, 9.698, 8.986], [6.48, 5.387, 23.452], [1.23, 8.141, 21.691], [4.451, 1.005, 19.485], [1.222, 5.414, 21.5], [0.844, 3.098, 17.101], [10.439, 1.453, 19.272], [4.482, 5.43, 17.375], [4.734, 8.143, 21.679], [4.733, 0.168, 21.494], [6.481, 0.137, 23.447], [7.256, 7.192, 14.48], [2.978, 5.389, 23.446], [9.983, 9.261, 21.989], [8.228, 1.424, 23.084], [2.959, 4.071, 19.902], [8.229, 6.673, 23.081], [1.252, -0.276, 19.206], [9.523, 6.682, 19.573], [1.535, 5.402, 18.241], [4.73, 1.426, 23.078], [4.729, 2.892, 21.689], [4.829, 8.457, 18.347], [5.013, 2.888, 18.366], [9.98, 7.826, 23.516], [8.932, 7.991, 17.124], [8.18, 8.216, 19.049], [6.478, 7.829, 23.503], [4.615, 5.019, 19.311], [4.73, 6.678, 23.073], [6.472, 4.201, 19.889], [6.478, 2.578, 23.513], [6.39, 8.938, 19.829], [1.226, 2.889, 21.688], [9.977, 5.384, 23.452], [8.236, 8.138, 21.691], [2.691, 6.375, 16.9], [9.975, 4.008, 21.981], [9.977, 2.576, 23.509], [6.459, 5.052, 15.545], [10.155, 4.118, 19.896], [8.359, 4.861, 19.17], [2.977, 4.009, 21.981], [1.24, 8.189, 18.619], [2.983, 7.828, 23.502], [3.167, 0.088, 16.233], [9.983, 0.136, 23.46], [1.214, 3.111, 19.01], [3.499, 8.268, 16.802], [2.978, 2.578, 23.508], [2.983, 9.261, 21.977], [8.236, 0.162, 21.503], [4.731, 5.413, 21.496], [3.809, 6.905, 19.211], [1.228, 1.425, 23.08], [2.984, 0.137, 23.445], [2.514, 1.542, 19.252], [1.302, 10.317, 14.539], [7.131, 6.436, 18.606], [8.437, 0.988, 19.46], [6.48, 4.01, 21.983], [8.226, 2.885, 21.689], [1.227, 6.675, 23.08], [8.021, 2.777, 18.516], [9.811, 9.46, 19.893], [8.227, 5.412, 21.499], [0.967, 6.606, 19.652], [2.823, 4.632, 15.66], [3.22, 9.626, 19.807], [1.226, 0.166, 21.499], [1.385, -0.154, 17.192], [6.487, 9.261, 21.978], [7.661, 6.443, 16.386], [0.972, 3.08, 14.571], [6.479, 2.772, 19.03], [7.707, 9.331, 16.768], [4.142, 3.893, 11.747], [6.427, 1.425, 19.861], [7.491, 3.026, 12.774], [10.544, 8.952, 15.967], [9.453, 5.452, 14.898], [8.284, 7.96, 12.767], [5.122, 3.063, 14.18], [1.914, 3.085, 15.918], [4.793, 3.618, 16.209], [9.283, 1.654, 14.569], [6.479, 8.328, 17.089], [3.119, 2.043, 16.131], [8.798, 4.965, 17.267], [6.466, 5.863, 14.191], [2.569, 4.304, 13.514], [0.543, 1.376, 13.218], [3.779, 10.205, 14.38], [8.681, 6.168, 10.461], [4.608, 0.001, 17.757], [9.639, 3.486, 15.794], [5.957, 5.6, 12.816], [2.2, 7.025, 12.538], [8.066, 10.186, 18.08], [1.004, 6.888, 15.805]]}, "notes_on_the_results": {"known_limit": "Where our DFT code holds a lanthanide's 4f shell in the core, it uses pslibrary's PAW files with an added f projector. That projector was set by agreement with VASP, so a repeat in VASP isn't wholly independent. "}, "run_times": ["melt and quench of 2 cells with the learned potential PET-MAD, 64 runs (171 atoms): 2,297 to 5,352 s each on 4 vCPUs (AMD EPYC, Intel Xeon).", "r²SCAN relaxation in our DFT code, 128 runs (171 atoms): 134 to 730 s each on 16 vCPUs (AMD EPYC, Intel Xeon).", "HSE06 single point in our DFT code, 4 runs (171 atoms): 404 to 484 s each on 16 vCPUs (AMD EPYC)."]}